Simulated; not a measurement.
{"formula": "Tl2VBr2Cl4", "space_group": "C2/m", "property": "phonon spectrum", "method": {"name": "harmonic phonons by finite displacements in r²SCAN+U+rVV10", "program": "The DFT code for the forces and phonopy 4.13 for the interpolation, with our own scripts for the force constants and sums", "known_error": "In our tests of r²SCAN on magnetic insulators, mostly with a U, the highest optical frequency at Γ, without any longitudinal shift, was typically 1% from the measured one and at worst 35% (17 crystals), and the entropy, which lacks the spins' part, up to 22% too low (4)."}, "notes": ["The force constants are from frozen waves at 6 distinct wavevectors, on a superlattice that is at least 13 Å across.", "The LO–TO splitting is from Born charges and ε∞ found by perturbation theory with PBEsol+U, on the crystal as relaxed in PBEsol+U, with a U of 2.4 eV on V, so the longitudinal modes and the highest frequency are less sure than the rest.", "The optical frequencies at Γ are without the shift of the longitudinal modes.", "The sums over the modes are given whether or not the crystal survives to each temperature, and leave out anharmonicity, thermal expansion and the spins' part.", "An instability between the calculated wavevectors could be missed, as could a weak one to a uniform strain.", "The Debye temperature is that of a Debye spectrum with the same mean frequency, and can lie far from the usual one, which rests on the sound waves.", "The dispersion's lines are in the reciprocal axes of the conventional cell, and run from Γ up to the wave that doubles the primitive cell. A point with * is interpolated, which is least sure for the lowest branches, and can make a real mode imaginary. At ζ = 0 the longitudinal modes have their shift for that direction.", "Wavevectors q are in the reciprocal axes of the conventional cell. After ≡ comes the shortest equivalent one.", "The vibrations are calculated without spin–orbit coupling, which can shift them with such heavy atoms.", "The remaining notes are on the crystal's structure and ground state.", "In our tests on five chlorides and bromides, the gap in r²SCAN with a U was up to 1.5 eV too narrow.", "r²SCAN+U+rVV10 can choose the wrong magnetic order, or give one to a crystal that really has none.", "A U can give moments to a compound with one d electron that really has none, as it does the metal SrVO₃, and VO₂, whose ions really pair.", "With a U, an order of the d orbitals can distort a crystal far more than it really does."], "caution": "Some of these results are doubtful; see the notes after them.", "structure": {"cell": {"a": 9.549, "b": 10.354, "c": 6.787, "beta": 134.57}, "sites": [["Tl", "4g", 0, 0.2477, 0], ["V", "2c", 0, 0, 0.5], ["Br", "4h", 0, 0.243, 0.5], ["Cl", "4i", 0.2025, 0, 0.4296], ["Cl", "4i", 0.2682, 0, 0.9713]], "relaxed_in": "r²SCAN+U+rVV10 (U = 1 eV on V)", "starting_structure": "a calculated one, made by putting other elements into a structure from the Materials Project or the Crystallography Open Database and relaxing it with the learned potential PET-OMat"}, "values": {"has_imaginary_modes": null, "highest_frequency_cm-1": 371, "optical_frequencies_at_gamma_cm-1": [27, 30, 30, 42, 47, 49, 49, 50, 52, 93, 100, 125, 152, 153, 155, 172, 173, 179, 189, 206, 254, 313, 333, 339], "highest_longitudinal_frequency_at_gamma_cm-1": 371, "frequencies_at_zone_boundary_cm-1": {"q = (1, 0, 0) ≡ (0, 1, 0)": [5, 24, 26, 27, 27, 28, 57, 60, 62, 71, 72, 77, 88, 96, 125, 148, 150, 164, 164, 172, 179, 194, 210, 270, 314, 327, 333], "q = (1/2, 1/2, 0)": [15, 24, 26, 30, 36, 44, 49, 52, 59, 63, 68, 76, 90, 108, 125, 148, 152, 162, 167, 173, 179, 189, 220, 254, 311, 322, 362], "q = (1/2, 1/2, 1/2)": [16, 23, 26, 30, 36, 44, 50, 53, 62, 64, 68, 77, 95, 102, 125, 148, 151, 162, 166, 168, 184, 188, 223, 249, 310, 318, 364], "q = (0, 0, 1/2)": [24, 25, 33, 34, 40, 48, 54, 58, 61, 73, 76, 76, 99, 110, 123, 147, 154, 160, 170, 171, 176, 183, 239, 247, 307, 335, 350], "q = (1, 0, 1/2)": [25, 26, 33, 35, 40, 47, 53, 58, 61, 72, 75, 78, 101, 106, 125, 148, 155, 158, 169, 169, 178, 183, 239, 248, 307, 335, 348]}, "dispersion_cm-1": {"(ζ, 0, 0)": {"ζ = 0": [0, 0, 0, 27, 30, 30, 42, 49, 49, 50, 52, 69, 94, 100, 125, 152, 153, 155, 172, 178, 181, 189, 206, 254, 313, 337, 369], "ζ = 1/2*": [13, 21, 30, 31, 40, 42, 52, 55, 60, 62, 67, 68, 91, 108, 125, 151, 153, 157, 169, 173, 178, 189, 220, 257, 311, 322, 361], "ζ = 1": [5, 24, 26, 27, 27, 28, 57, 60, 62, 71, 72, 77, 88, 96, 125, 148, 150, 164, 164, 172, 179, 194, 210, 270, 314, 327, 333]}, "(0, ζ, 0)": {"ζ = 0": [0, 0, 0, 27, 30, 30, 47, 49, 49, 50, 52, 61, 93, 100, 125, 152, 153, 155, 173, 175, 179, 189, 206, 284, 313, 333, 339], "ζ = 1/2*": [19, 20, 21, 28, 28, 30, 52, 53, 54, 60, 62, 68, 91, 98, 124, 150, 153, 158, 172, 172, 179, 193, 207, 274, 315, 330, 336], "ζ = 1": [5, 24, 26, 27, 27, 28, 57, 60, 62, 71, 72, 77, 88, 96, 125, 148, 150, 164, 164, 172, 179, 194, 210, 270, 314, 327, 333]}, "(0, 0, ζ)": {"ζ = 0": [0, 0, 0, 27, 30, 30, 42, 47, 49, 50, 52, 69, 95, 100, 125, 152, 153, 155, 172, 177, 182, 189, 206, 254, 313, 339, 368], "ζ = 1/4*": [19, 26, 28, 33, 37, 37, 45, 52, 53, 60, 64, 72, 97, 105, 124, 149, 154, 157, 172, 174, 181, 186, 222, 250, 310, 338, 357], "ζ = 1/2": [24, 25, 33, 34, 40, 48, 54, 58, 61, 73, 76, 76, 99, 110, 123, 147, 154, 160, 170, 171, 176, 183, 239, 247, 307, 335, 350]}}, "density_of_states": {"bin_width_cm-1": 20, "percent_of_modes": [2, 18, 11, 13, 4, 3, 4, 10, 11, 5, 2, 2, 3, 1, 0, 4, 4, 3, 1]}, "mean_frequency_cm-1": 130, "mean_frequency_by_element_cm-1": {"Tl": 35, "V": 232, "Br": 104, "Cl": 165}, "debye_temperature_of_the_mean_frequency_K": 249, "widest_gap_cm-1": 23, "branch_groups": [{"branches": 12, "range_cm-1": [0, 78], "kinetic_energy_percent": {"Tl": 50, "Br": 24, "Cl": 22}}, {"branches": 2, "range_cm-1": [88, 110], "kinetic_energy_percent": {"Cl": 49, "Br": 47}}, {"branches": 1, "range_cm-1": [121, 125], "kinetic_energy_percent": {"Cl": 98}}, {"branches": 7, "range_cm-1": [147, 194], "kinetic_energy_percent": {"Cl": 64, "Br": 28}}, {"branches": 1, "range_cm-1": [206, 239], "kinetic_energy_percent": {"Cl": 95}}, {"branches": 1, "range_cm-1": [247, 284], "kinetic_energy_percent": {"V": 77, "Br": 13}}, {"branches": 3, "range_cm-1": [307, 371], "kinetic_energy_percent": {"Cl": 64, "V": 35}}], "zero_point_energy_meV_per_atom": 24.2, "vibrational_free_energy_meV_per_atom": {"50 K": 22, "100 K": 13, "200 K": -17, "298 K": -58, "600 K": -228, "1000 K": -514}, "vibrational_entropy_J_per_K_mol_atoms": {"50 K": 10.8, "100 K": 21.4, "200 K": 35.7, "298 K": 45.0, "600 K": 62.0, "1000 K": 74.6}, "isochoric_heat_capacity_J_per_K_mol_atoms": {"50 K": 12.2, "100 K": 18.3, "200 K": 22.6, "298 K": 23.8, "600 K": 24.6, "1000 K": 24.8}, "isochoric_specific_heat_at_298_K_J_per_g_K": 0.281, "mean_on_site_force_constant_N_per_m": {"Tl": 19, "V": 194, "Br": 65, "Cl": 73}, "rms_displacement_along_one_axis_at_298_K_Å": null, "rms_displacement_along_one_axis_at_0_K_Å": null, "rms_displacement_by_axis_at_298_K_Å": null}, "ground_state": {"method": "r²SCAN+U+rVV10", "program": "dft", "energy_above_hull_meV_per_atom": 25, "magnetic_order": "antiferromagnetic"}, "notes_on_the_results": {"notes": ["The mode of 5 cm⁻¹ at the zone-boundary point q = (1, 0, 0) ≡ (0, 1, 0) is within the calculation's noise of zero, and so might be imaginary.", "The zone's boundary is listed only where a wave doubles the cell. The softest mode there has 62% of its kinetic energy on Cl and 37% on Tl. Cl moves furthest.", "A mode at Γ or on the zone's boundary is too soft, beside the calculation's noise, to be sure of its frequency or that it's real, so the displacements are unsettled and may be far off, and the sums at 50 to 200 K are less sure than the rest.", "The forces are those of its calculated antiferromagnetic order at 0 K.", "Its d or f orbitals are ordered, and how its modes split depends on which of their states the search found.", "The remaining notes are on the crystal's structure and ground state.", "The crystal's relaxation began in space group Fmmm with 9 atoms in the primitive cell, and didn't keep that symmetry."]}, "run_times": {"this_property": ["r²SCAN+U+rVV10 single point, 79 runs (spin-polarised): from 26 s (18 atoms, 108 k-points) to 4.7 min (36 atoms, 54 k-points) on 16 vCPUs, summing to 3.0 h.", "PBEsol+U single point, 4 runs (18 atoms, spin-polarised): from 13 s (12 k-points, light settings) to 27 s (24 k-points) on 4 vCPUs, summing to 77 s.", "PBEsol+U single point (18 atoms, 96 k-points, spin-polarised): 19 s on 16 vCPUs (Intel Xeon).", "PBEsol+U search for the lowest filling of the orbitals, 2 runs (18 atoms, 6 k-points, spin-polarised, light settings): 30 s to 2.5 min each on 4 vCPUs (Intel Xeon).", "PBEsol+U relaxation, 2 runs (18 atoms, spin-polarised): 21 s (90 k-points, 2 steps) and 51 s (36 k-points, 10 steps) on 16 vCPUs (Intel Xeon).", "PBEsol+U single point with band energies, 3 runs (18 atoms, 90 k-points, spin-polarised): from 17 s (bands at 10 k-points) to 36 s (bands at 100 k-points) on 16 vCPUs (Intel Xeon), summing to 72 s.", "PBEsol+U DFPT permittivity and Born charges with their ground state (18 atoms, 60 k-points, further k-points of its own for the field's response, spin-polarised): 7.8 min on 16 vCPUs (Intel Xeon).", "phonopy, phonon spectrum and thermal properties from given force constants (9 atoms): 3 s on 4 vCPUs (Intel Xeon).", "phonopy, phonon density of states from given force constants (9 atoms): 2 s on 4 vCPUs (Intel Xeon).", "phonopy, phonon dispersion from given force constants (9 atoms): 1 s on 4 vCPUs (Intel Xeon).", "Together these used 51 vCPU-hours."]}}